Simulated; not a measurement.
{"formula": "ZnRhF5", "space_group": "C2/c", "property": "spin–orbit splittings at the band edges", "method": {"name": "r²SCAN with spin–orbit coupling", "program": "dft", "known_error": "In our tests on 11 semiconductors with no atom heavier than tellurium, r²SCAN's split-off energies were typically 5% under the measured ones (in Carrier and Wei, arXiv:cond-mat/0403409), while its gaps are usually too narrow, and its spin splittings have had only one test against measurement (Sakano et al., arXiv:1205.3005)."}, "notes": ["The bands, and so the gap, were made self-consistent with spin–orbit coupling, with no atom moved.", "The crystal has an inversion, which with time reversal keeps every level twofold, so no band's spins are split.", "Coordinates of k are in the reciprocal axes of the conventional cell.", "The remaining notes are on the crystal's structure and ground state.", "In our tests on compounds of Rh, Ir, Pd, Pt or Au with oxygen or a halogen, the gap in r²SCAN was typically 30 to 50% narrower than HSE06's, which may itself be too wide."], "caution": "The crystal's structure or ground state is in some doubt; see the notes after the results.", "structure": {"cell": {"a": 8.333, "b": 6.293, "c": 7.351, "beta": 114.21}, "sites": [["Zn", "4e", 0, 0.4811, 0.25], ["Rh", "4a", 0, 0, 0], ["F", "4e", 0, 0.1179, 0.25], ["F", "8f", -0.035, 0.3059, 0.5337], ["F", "8f", 0.2482, 0.5662, 0.8546]], "relaxed_in": "r²SCAN", "starting_structure": "a calculated one from the Alexandria database"}, "values": {"r²SCAN_gap_without_the_coupling_eV": 1.37, "r²SCAN_gap_with_the_coupling_eV": 1.36, "valence_top_at": "zone-boundary point k = (1, 0, 0)", "conduction_bottom_at": "zone-boundary point k = (1, 0, 0)", "valence_spin_splitting_meV": 0, "valence_spin_splitting_coefficient_α_eV_Å": 0, "conduction_spin_splitting_meV": 0, "conduction_spin_splitting_coefficient_α_eV_Å": 0}, "ground_state": {"method": "r²SCAN", "program": "dft", "energy_above_hull_meV_per_atom": 71, "magnetic_order": "none"}, "notes_on_the_results": {"notes": ["Without the coupling, neither edge is a threefold level that lies clear of the other bands, so no split-off energy is given.", "The remaining notes are on the crystal's structure and ground state.", "The crystal's relaxation moved far from the starting structure."]}, "run_times": {"this_property": ["r²SCAN+SOC single point with band energies (14 atoms, 63 k-points, with a search for the band edges over many further k-points): 12 s on 16 vCPUs (AMD EPYC)."]}}